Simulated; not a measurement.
{"formula": "La2PdAu3Al4", "space_group": "P-4m2", "property": "Mössbauer parameters", "of": {"nucleus": "197Au"}, "method": {"name": "r²SCAN", "program": "dft", "known_error": "Those of linear gold(I) were 11 to 38% too small, and those of square-planar gold(III) up to 1.9 mm/s off, most of all where the measured one is near zero."}, "notes": ["Spin–orbit coupling is left out, which can move the gradients at and beside Au. In our tests it moved some heavy elements' by next to nothing, and Bi's in Bi₂Se₃ by over half.", "The line was fitted to shifts from −1.47 to +2.45 mm/s, so one outside that range may be further off."], "values": {"sites": {"Au1": {"isomer_shift_mm_per_s": null, "quadrupole_splitting_mm_per_s": -0.42, "Vzz_1e21_V_per_m2": -3.93, "asymmetry": 0, "Vzz_axis": "along c"}, "Au2": {"isomer_shift_mm_per_s": null, "quadrupole_splitting_mm_per_s": 0.64, "Vzz_1e21_V_per_m2": 6.0, "asymmetry": 0.01, "Vzz_axis": "along c (towards a neighbouring Al)"}}}, "structure": {"cell": {"a": 4.434, "c": 10.432}, "sites": [["La", "2g", 0, 0.5, 0.249], ["Pd", "1a", 0, 0, 0], ["Au", "1b", 0.5, 0.5, 0], ["Au", "2g", 0, 0.5, 0.6319], ["Al", "1c", 0.5, 0.5, 0.5], ["Al", "1d", 0, 0, 0.5], ["Al", "2g", 0, 0.5, 0.8773]], "relaxed_in": "r²SCAN", "starting_structure": "a calculated one from the Alexandria database"}, "ground_state": {"method": "r²SCAN", "program": "dft", "energy_above_hull_meV_per_atom": 0, "magnetic_order": "none"}, "notes_on_the_results": {"notes": ["The parameters are for atoms at rest. Velocities are for the γ ray of 77.3 keV. The splitting has the sign of eQVzz, for the ground level's tabulated quadrupole moment Q of +547 mb (Stone, IAEA, INDC(NDS)-0833, 2021). A site's number counts its element's sites in the structure's order.", "At Au1 the isomer shift comes out as +4.62 mm/s.", "At Au2 the isomer shift comes out as +5.38 mm/s.", "By Löwdin's projections in the DFT code, Au1's d orbitals hold 9.56 electrons, and dxy + dx²−y² − (dxz + dyz)/2 − dz² is 0.00, with z along the axis of Vzz; Au2's d orbitals hold 9.52 electrons, and dxy + dx²−y² − (dxz + dyz)/2 − dz² is −0.01, with z along the axis of Vzz. These counts move charge from anions to cations, so they compare only between sites with like neighbours, and to about 0.03 electron. A positive imbalance makes Vzz more positive, but uneven p orbitals, which aren't counted, often outweigh it.", "The isomer shift is against a source in Pt, from the density at the nucleus by a straight line that is fitted to the measured shifts of 12 sites. It misses those by nearly a fifth of their range, so the shift isn't given as a value."]}, "run_times": {"this_property": ["r²SCAN single point with electric field gradients (10 atoms, 1,960 k-points): 87 s on 4 vCPUs (Intel Xeon).", "r²SCAN single point with electric field gradients on a coarser k-mesh as a check (10 atoms, 968 k-points): 52 s on 4 vCPUs (Intel Xeon).", "r²SCAN single point (10 atoms, 432 k-points): 37 s on 4 vCPUs (AMD EPYC).", "Together these used 12 vCPU-minutes."]}}